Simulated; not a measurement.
{"formula": "V2MoAl", "space_group": "P4/mmm", "property": "optical response and colour of a metal", "method": {"name": "r²SCAN", "program": "dft", "known_error": "In our tests on 21 metals, its reflectance near 633 nm missed the measured one by 4 percentage points in the median, but by 19 to 28 in copper, TiN and AuAl₂, and in an earlier test by 38 in VN."}, "notes": ["The spectrum is that of independent particles, without local fields or spin–orbit coupling. The free electrons' damping isn't calculated, but taken as 0.1 eV. The transitions between bands are smeared by 0.1 eV, and their lifetimes, which would smooth peaks and dips, are left out.", "A reflectance is a flat surface's at normal incidence, and the colour is that of its mirror reflection in daylight. They and ε are means over polarisations. The film is free-standing and has that mean ε, and the sunlight is AM1.5G. The sphere is far smaller than the wavelength, and a value for a range is a mean over photon energy. The dip is the lowest clear local minimum from 390 to 750 nm, and its place is only rough.", "These are the figures of the magnetic order that is given, and can change much with that order. The plasma energy and colour can be far off if the moments are false.", "The lowest plasmon is taken as the first energy at which ε₁ rises through zero with an ε₂ under 2, or under 5 if that zero is sharp. The strongest peak of energy loss can lie far higher. Over 8 eV ε₁ often grazes zero, so the plasmon can be many eV wide, and another zero could have counted. Its energy hasn't been tested against measurement.", "The remaining notes are on the crystal's structure and ground state.", "r²SCAN can give a metal moments that are too large, or that the real one lacks, and can choose the wrong order."], "structure": {"cell": {"a": 4.23, "c": 3.214}, "sites": [["V", "2e", 0, 0.5, 0.5], ["Mo", "1a", 0, 0, 0], ["Al", "1c", 0.5, 0.5, 0]], "relaxed_in": "r²SCAN", "starting_structure": "a calculated one from the Alexandria database"}, "values": {"unscreened_plasma_energy_of_free_electrons_eV": 3.64, "least_unscreened_plasma_energy_over_polarisations_eV": 3.34, "polarisation_of_plasmon_and_onset": "along c", "lowest_plasmon_eV": 19.77, "interband_onset_eV": null, "reflectance_percent": {"450 nm": 58, "550 nm": 58, "633 nm": 55, "650 nm": 55}, "permittivity_at_633_nm": {"ε1": 11, "ε2": 28}, "dip_in_reflectance": {"wavelength_nm": 690, "reflectance_percent": 54}, "interband_ε2": {"0.5 eV": 51, "0.75 eV": 48, "1 eV": 40, "1.25 eV": 30, "1.5 eV": 30, "2 eV": 29, "3 eV": 24, "5 eV": 9.5}, "colour_CIELAB": {"L*": 81, "a*": -2, "b*": -1, "C*": 2}, "sunlight_absorbed_by_an_opaque_piece_percent": 41, "daylight_through_a_10_nm_film_percent": 14, "width_of_hyperbolic_range_eV": 0.0, "absorption_of_a_small_sphere_in_water_um2_per_um3": {"400 to 700 nm": 9.1, "700 to 1350 nm": 4.1}, "mean_interband_ε2_from_800_to_2500_nm": 39}, "ground_state": {"method": "r²SCAN", "program": "dft", "energy_above_hull_meV_per_atom": 54, "magnetic_order": "antiferromagnetic"}, "notes_on_the_results": {"notes": ["The free electrons' plasma energy is 3.64 eV (3.3 across c and 4.2 along c). The plasmon is given for light polarised along c, where the crystal conducts best. That polarisation's ε₁ first rises through zero at 0.61 eV, but with an ε₂ of 61 that is too damped to count as a plasmon. The lowest zero that is sharp, or has little loss, is the plasmon at 19.77 eV.", "For light polarised along c, the ε₂ of the transitions between bands is already over 1 at 0.3 eV, the lowest energy that is looked at, so no onset is given. A clear window, in which it stays under 1 just above the plasmon, is looked for only where the plasmon lies under 5 eV.", "The absorption of a small sphere of it in water has no strong, clear peak between 0.5 and 5 eV, but rises to 54 μm² per μm³ by 5 eV. The sphere's plasmon needs ε₁ near −3.5 and a small ε₂.", "From 0.77 eV to 1.25 eV, ε₁ is negative for one polarisation and positive for another, and that is the widest of several such stretches. But to count as hyperbolic it has to be larger in size than ε₂ in both, and no such range is 0.05 eV wide. Within that stretch it comes nearest at 0.95 eV, where ε is 5.1 + 39i across c and −7.1 + 53i along c.", "The remaining notes are on the crystal's structure and ground state.", "Another structure of this formula, one from OQMD in space group Ama2, lies 9 meV per atom below the crystal."]}, "run_times": {"this_property": ["r²SCAN single point with independent-particle optics (8 atoms, 1,792 k-points, 448-point k-mesh for the optics, 111 bands, k·p interpolation between the k-points, spin-polarised): 90 s on 16 vCPUs (AMD EPYC)."]}}